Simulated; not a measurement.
{"formula": "B2AsP", "space_group": "I-42d", "property": "piezoelectric response", "method": {"name": "r²SCAN, from the Berry phases and stresses of strained cells, the Born charges and the vibrations at Γ, at 0 K", "program": "dft", "known_error": "In our tests of r²SCAN on three crystals like wurtzite, d₃₃ was 2 to 20% from the measured one, and a soft crystal's coefficients, or those whose electrons' and atoms' parts largely cancel, can be much further off."}, "notes": ["The coefficients are the independent ones of one domain, in Voigt's notation, with x along a and y in the plane of a and b. e is for a held strain, and d for a free crystal.", "The remaining notes are on the crystal's structure and ground state.", "The gap in r²SCAN is typically 20 to 30% too narrow, by our tests."], "structure": {"cell": {"a": 4.659, "c": 9.305}, "sites": [["B", "8d", 0.2684, 0.25, 0.125], ["As", "4a", 0, 0, 0], ["P", "4b", 0, 0, 0.5]], "relaxed_in": "r²SCAN", "starting_structure": "a calculated one from the Alexandria database"}, "values": {"largest_longitudinal_e_C_per_m2": 0.19, "largest_longitudinal_d_pC_per_N": 0.5, "largest_shear_d_pC_per_N": 0.9, "size_of_hydrostatic_d_pC_per_N": 0.0, "largest_longitudinal_g_mV_m_per_N": 6.6, "largest_thickness_coupling_k2_percent": 0.1, "largest_shear_thickness_coupling_k2_percent": 0.2, "largest_clamped_film_e31f_C_per_m2": 0.17, "largest_harvesting_figure_GPa": 0.3, "e_C_per_m2": {"e14": 0.17, "e36": 0.16}, "d_pC_per_N": {"d14": 0.9, "d36": 0.9}, "elastic_constants_GPa": {"C11": 325, "C12": 70.2, "C13": 71.6, "C33": 324, "C44": 177, "C66": 176}}, "ground_state": {"method": "r²SCAN", "program": "dft", "energy_above_hull_meV_per_atom": 17, "magnetic_order": "none"}, "notes_on_the_results": {"notes": ["The longitudinal e is largest in size along (x, y, z) = (0.58, 0.58, 0.58), at +0.19 C/m². Of that, +0.07 comes from the electrons with the atoms held, and +0.12 from the atoms' shifts, to which the vibration at 774 cm⁻¹ (76% B and 22% P, by kinetic energy) gives +0.07.", "A plate's most nearly longitudinal thickness vibration has a coupling k² of up to 0.1%, with the plate's normal along (x, y, z) = (0.58, 0.58, 0.58). Along it, the static permittivity with the cell held is 9.2, and the stiffness against stretching is 392 GPa. A shear thickness vibration's k² is up to 0.2%, with the normal along the lattice's [110]. Its motion is along (x, y, z) = (0.00, 0.00, 1.00), with an e of 0.17 C/m² in size and a stiffness at zero field of 177 GPa. The static permittivity along that normal is 9.2.", "In a film that its substrate holds in the plane, the transverse coefficient e₃₁,f, which is the charge on its faces for a stretch in the plane, is up to 0.17 C/m² in size, with the film's normal along a. With that normal, e₃₁,f is −0.17 C/m² for a stretch along (x, y, z) = (0.00, 0.71, −0.71), against +0.17 for one across that. Of the −0.17, −0.06 comes from the electrons with the atoms held, and −0.11 from the atoms' shifts, to which the vibration at 774 cm⁻¹ (76% B and 22% P, by kinetic energy) gives −0.09. The harvesting figure e₃₁,f²/ε is up to 0.3 GPa, with the normal along a, where the film's relative permittivity is 9.2.", "In size, the largest longitudinal d is 0.5 pC/N, along (x, y, z) = (0.58, 0.58, 0.58). The largest voltage coefficient g of a plate with electrodes on its faces, which is d over the free crystal's permittivity, both along its normal, is 6.6 mV m/N, along (x, y, z) = (0.58, 0.58, 0.58). The largest shear coefficient of any cut is 0.9 pC/N in size, with the field along a, and the shear in the plane normal to the field. The crystal isn't polar, so an equal pressure on all sides gives no polarisation."]}, "run_times": {"this_property": ["r²SCAN DFPT Γ-point phonons, permittivity and Born charges with their ground state (8 atoms, 128 k-points, 432-point k-mesh for the density and further k-points of its own for the field's response): 41 s on 4 vCPUs (Intel Xeon 6975P-C).", "r²SCAN single point with Berry-phase polarisation, 5 runs (8 atoms, 7×7×7 k-mesh): 15 to 25 s each on 4 vCPUs (AMD EPYC), summing to 1.7 min.", "Together these used 9.4 vCPU-minutes."]}}